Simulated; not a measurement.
{"formula": "Nd2S3", "space_group": "Pnma", "property": "band gap under pressure", "method": {"name": "r²SCAN, from cells of slightly less and more volume with the shape and atoms relaxed, at 0 K", "program": "our DFT code", "known_error": "In our tests of r²SCAN on nine mostly stiff crystals without moments, the gap's dE/d ln V was on average 1.0 eV from the measured one and its dE/dP 7 meV per GPa, though a soft crystal's error per GPa can be many times that; none of those tests used our PAW files with 4f in the core."}, "notes": ["With 4f held in the core, the band edges are those of the other electrons, and the real crystal may have a 4f level between them.", "The remaining notes are on the crystal's structure and ground state.", "Nd is calculated as trivalent, with its 4f electrons held in the core, so their moment and levels are left out. Its PAW file is pslibrary's, regenerated with an added f projector that was set by agreement with VASP."], "caution": "The crystal's structure or ground state is in some doubt; see the notes after the results.", "values": {"gap_slope_with_pressure_meV_per_GPa": -31.1, "gap_slope_with_log_volume_eV": 2.48, "least_direct_gap_slope_with_log_volume_eV": 2.48, "hydrostatic_bulk_modulus_GPa": 79.6}, "structure": {"cell": {"a": 7.514, "b": 4.055, "c": 15.687}, "sites": [["Nd", "4c", 0.1444, 0.25, 0.2041], ["Nd", "4c", 0.2648, 0.25, 0.956], ["S", "4c", 0.0098, 0.25, 0.3911], ["S", "4c", 0.1466, 0.25, 0.7811], ["S", "4c", 0.374, 0.25, 0.5673]], "relaxed_in": "r²SCAN", "starting_structure": "a calculated one from the Materials Project"}, "ground_state": {"method": "r²SCAN", "program": "our DFT code", "energy_above_hull_meV_per_atom": 0, "band_gap_eV": 1.09, "magnetic_order_without_4f_moments": "none"}, "notes_on_the_results": {"notes": ["With 2% less and more volume (steps of 0.02 in ln V), and the shape and atoms relaxed, the pressure changes by +1.66 and −1.52 GPa, which is a bulk modulus of 79.6 GPa. Each 1% of volume changes a by 0.39%, b by 0.25% and c by 0.35%.", "The r²SCAN gap changes by −51 meV when squeezed and by +48 meV when stretched, so dE/d ln V is 2.48 eV and dE/dP is −31.1 meV per GPa.", "The gap stays direct, so the least direct gap has nearly the same slope.", "The remaining notes are on the crystal's structure and ground state.", "Learned potentials relaxed some other structures of this formula and put them higher, and DFT didn't calculate them, so one may still be lower.", "At its size, the gap in r²SCAN is typically 20 to 40% too narrow, by our tests, and can be under half the real one."]}, "run_times": {"this_property": ["Our DFT code, r²SCAN relaxation in a fixed cell, 6 runs (20 atoms, 80 k-points): from 20 s (3 steps) to 33 s (5 steps) on 16 vCPUs (AMD EPYC), summing to 2.6 min.", "Our DFT code, r²SCAN single point with band energies, 3 runs (20 atoms, 24 k-points, bands at 34 k-points): 9 to 13 s each on 16 vCPUs (AMD EPYC), summing to 32 s.", "Together these used 50 vCPU-minutes."]}}